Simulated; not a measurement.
{"formula": "Fr3OI", "space_group": "P6_3/mmc", "property": "electric field gradients and quadrupole couplings", "method": {"name": "r²SCAN+rVV10", "program": "dft", "known_error": "In our tests on 74 crystals, 83 quadrupole couplings of various elements lay typically 10% from the measured ones, and within 25% four times in five, though small ones can be far off."}, "notes": ["The gradients are for atoms at rest. Vzz is the tensor's principal value of largest size. A coupling is the size of eQVzz/h, for the isotope's tabulated quadrupole moment Q (Stone, IAEA, INDC(NDS)-0833, 2021).", "Spin–orbit coupling is left out, which can move the gradients at and beside I. In our tests it moved some heavy elements' by next to nothing, and Bi's in Bi₂Se₃ by over half.", "We haven't compared a gradient at Fr with measurement, so the known error doesn't cover it.", "The remaining notes are on the crystal's structure and ground state.", "Nearly all the compounds of Fr from which the hull is built are copies of like elements' compounds, so a missing competing phase is likelier than usual.", "The gap in r²SCAN+rVV10 is typically 20 to 30% too narrow, by our tests."], "values": {"sites": {"Fr": {"Vzz_1e21_V_per_m2": 17.0, "asymmetry": 0.29}, "O": {"Vzz_1e21_V_per_m2": -1.33, "asymmetry": 0.0, "isotope": "17O", "quadrupole_coupling_size_MHz": 0.82, "highest_NQR_line_MHz": 0.246}, "I": {"Vzz_1e21_V_per_m2": -0.76, "asymmetry": 0.0, "Vzz_axis": "along c", "isotope": "127I", "quadrupole_coupling_size_MHz": 12.6, "highest_NQR_line_MHz": 3.78}}}, "structure": {"cell": {"a": 8.153, "c": 7.172}, "sites": [["Fr", "6h", 0.8413, 0.6826, 0.25], ["O", "2a", 0, 0, 0], ["I", "2c", "1/3", "2/3", 0.25]], "relaxed_in": "r²SCAN+rVV10", "starting_structure": "a guess, made by putting other elements into another crystal's structure, with its cell estimated from like compounds, by learned potentials and a fit to DFT's volumes"}, "ground_state": {"method": "r²SCAN+rVV10", "program": "dft", "energy_above_hull_meV_per_atom": 0, "magnetic_order": "none"}, "notes_on_the_results": {"notes": ["By Löwdin's projections, I's p orbital along the axis of Vzz holds 1.91 electrons, and the two across it 1.89 each on average. These counts move charge from anions to cations, so they compare only between sites with like neighbours, and to about 0.03 electron. In our tests an imbalance of under 0.2 electron followed the gradient poorly.", "The remaining notes are on the crystal's structure and ground state.", "Rough estimates put some other structures of this formula higher. They rest partly on a stored DFT result in the DFT code's r²SCAN, shifted by a fit to the scale of the DFT code's r²SCAN+rVV10, and partly on a structure that a learned potential relaxed, and DFT didn't."]}, "run_times": {"this_property": ["r²SCAN+rVV10 single point with electric field gradients (10 atoms, 150 k-points): 52 s on 4 vCPUs (Intel Xeon).", "r²SCAN+rVV10 single point (10 atoms, 150 k-points): 73 s on 4 vCPUs (Intel Xeon).", "Together these used 8.3 vCPU-minutes."]}}